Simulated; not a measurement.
{"formula": "CsHF", "space_group": "I4/mmm", "property": "effective masses", "method": {"name": "r²SCAN+rVV10 without spin–orbit coupling or phonons, as the bare bands' conductivity masses, averaged over each edge's carriers at 300 K", "program": "The DFT code and BoltzTraP2 26.3.1", "known_error": "In our tests against HSE06 with spin–orbit coupling, r²SCAN's mean masses were 8% off for the electrons of 12 semiconductors and 13% off for the holes of nine, which were mostly too light."}, "notes": ["A carrier's mass is the harmonic mean over directions.", "The distance to the next band is the least at one k-point, among the states within 0.1 eV of the edge.", "Values are capped at 50 mₑ. A heavier mass is only rough, and the interpolation's noise can make it far too light.", "Coordinates of k are in the reciprocal axes of the conventional cell.", "The remaining notes are on the crystal's structure and ground state.", "The gap in r²SCAN+rVV10 is typically 20 to 30% too narrow, by our tests."], "structure": {"cell": {"a": 4.115, "c": 15.642}, "sites": [["Cs", "4e", 0, 0, 0.1487], ["H", "4e", 0, 0, 0.4758], ["F", "4e", 0, 0, 0.3309]], "relaxed_in": "r²SCAN+rVV10", "starting_structure": "a calculated one from the Alexandria database"}, "values": {"electron_mass_mₑ": 0.8, "electron_masses_by_direction_mₑ": {"in the ab plane": 0.9, "along c": 0.65}, "electron_density_of_states_mass_mₑ": 1.3, "effective_density_of_conduction_states_at_300_K_per_cm3": 3.7e+19, "conduction_bottom_at": "zone-boundary point k = (0.5, 0.5, 0)", "distance_to_the_next_conduction_band_eV": 0.37, "hole_mass_mₑ": 2.5, "hole_masses_by_direction_mₑ": {"in the ab plane": 1.6, "along c": "over 50"}, "hole_density_of_states_mass_mₑ": 9.5, "effective_density_of_valence_states_at_300_K_per_cm3": 7.4e+20, "valence_top_at": "zone-boundary point k = (0.5, 0.5, 0)", "distance_to_the_next_valence_band_eV": 0.0}, "ground_state": {"method": "r²SCAN+rVV10", "program": "dft", "energy_above_hull_meV_per_atom": 36, "magnetic_order": "none"}, "notes_on_the_results": {"notes": ["Holes, whose edge lies at the zone-boundary point k = (0.5, 0.5, 0): 1.65 mₑ in the ab plane and over 120 along c, with a harmonic mean of 2.46. Their density-of-states mass, with all bands and valleys, is 9.54 mₑ. At the edge's own wavevector, the next band lies 0.01 eV lower. Among the states within 0.1 eV of the edge, that vertical distance falls to zero.", "The remaining notes are on the crystal's structure and ground state.", "The crystal's relaxation began in space group C2/m with 6 atoms in the primitive cell, and ended within 0.03 Å of the higher symmetry of space group I4/mmm."]}, "run_times": {"this_property": ["r²SCAN+rVV10 single point with band energies, 2 runs (6 atoms, 75 k-points): 6 s (bands at 1 k-point) and 12 s (bands at 114 k-points) on 4 vCPUs (Intel Xeon).", "r²SCAN+rVV10 single point with band energies, 4 runs (6 atoms, 75 k-points): from 7 s to 13 s (both of those: bands at 320 k-points) on 16 vCPUs (Intel Xeon), summing to 41 s.", "BoltzTraP2, band interpolation and Boltzmann transport (6 atoms, 8 bands, 633 irreducible k-points): 14 s on 4 vCPUs (AMD EPYC).", "Together these used 13 vCPU-minutes."]}}